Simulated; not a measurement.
{"what": "The least recoil energy that knocks Pt off a surface, as in sputtering and in the ion step of plasma atomic layer etching", "surface": "bare Pt(111)", "kick": "It's given to the Pt atom, along the outward normal.", "series": "Other records change the material, its ending, the modifier, its coverage, the kicked atoms or the angle.", "method": "Born–Oppenheimer molecular dynamics in plane-wave PAW DFT, with r²SCAN in VASP, a cutoff of 400 eV and no dipole correction. It has a shifted 2×2 mesh, Gaussian smearing of 0.2 eV, whose free energy it follows, and the PAW file Pt.", "search": "The kicked atoms are given one common velocity, and the rest start still, at 0 K. Velocity Verlet moves them on VASP's forces, with no thermostat and a time step that keeps each move under about 0.1 Å. As bonds stretch, the electrons are solved again from spin-polarised starts, and a lower state is taken. A trial near the threshold then goes back to about where that state became the lower. The energy that it still gains is added to the outward motion of the kicked atoms and their ligands. A trial ends once the leading atom has turned back, or has come clear, with whatever it carries, by 2.5 Å more than the covalent radii's sum and at least 4 Å, or by 0.8 Å less once it's over the whole slab and pulled by under 0.2 eV/Å. One that does neither in 1.6 ps or 700 steps, or that nears the slab's next image, counts as not leaving. One that is clear counts as leaving if it has energy to spare. That is its kinetic energy along the normal, less the binding that remains and the numerical drift of the total energy, of which a hot molecule, or one with atoms that weren't kicked, is charged only its rise's share. The binding comes from the slab and the fragment calculated apart, each neutral and as it stands. Kicks are tried until one that takes it off and one that doesn't lie within 6%. That assumes that a stronger kick never does less, which can fail where the atom runs into others or can take them with it. Where that seemed likely, a weaker kick was tried too.", "limits": "This is one site and one direction, and counts only the first flight. What leaves is taken to be neutral, and the electrons stay in their lowest state that was found. Their total spin is free to change, which a real flight may be too quick for, and would then cost more. There are no vibrations, which would spread the threshold, and no spin–orbit coupling, which would lower it for a heavy open-shell atom. It isn't the ion energy at which sputtering begins, since an ion passes on only part of its energy, and that has to be turned outwards.", "check_against_measurements": "Three thresholds in r²SCAN were checked against electron-beam damage. A threshold's largest part is the energy to free an atom, which was checked by 24 elements' cohesive energies, without zero-point or spin–orbit terms. In r²SCAN those are a mean of 0.36 eV (6%) off, and the differences between elements 0.51 eV (25%), of which 94% have the right sign. The three thresholds meet the marks that were set beforehand, but those differences miss theirs, of 20%, so a comparison between elemental solids is rough. Pt's own cohesive energy is 5.72 eV, 2.1% under the measured one (Kittel, 2005).", "slab": "Pt₆₀, over 80 Å². The slab was cut from the bulk crystal, with 5 atomic layers. The lowest 2 are held at the bulk's places. Its lattice is r²SCAN+rVV10's, from our DFT code. Its free atoms were relaxed in r²SCAN in VASP, to a largest force of 0.03 eV/Å. The relaxation was local, and in this one cell, so it can miss a reconstruction of the real face.", "threshold_in_r²SCAN": {"eV": 7.47, "between_eV": [7.375, 7.781], "found": "where the spare energy vanishes, by interpolation", "the_Pt_leaves_just_above_it_as": "Pt", "ratio_to_the_frozen_removal_energy": 1.06}, "doubts": ["Some of these results are doubtful; see the notes after them."], "the_kicked_atoms": {"about": "In r²SCAN, before the kick. Bonds are judged by distance, up to 1.25 times the covalent radii's sum, but none is counted between a compound's cations, and only one for an H on a non-metal. Bader's charges scatter by about 0.1 e between like atoms.", "kicked_mass_Da": 195.1, "depth_of_the_Pt_under_the_highest_atom_Å": 0.0, "bonds_to_the_rest_Å": {"Pt–Pt": [2.77, 2.77, 2.77, 2.78, 2.78, 2.78, 2.8, 2.8, 2.81]}, "Bader_charges_e": {"the_kicked_Pt": -0.05, "mean_of_the_atoms_that_hold_it": {"Pt": -0.02}}, "the_slab's_moment_μB": 21.93}, "frozen_removal_energy": {"about": "The energy to take the kicked atoms far away with every atom frozen, theirs and the slab's, as single points on the r²SCAN structure. The slab and the free atoms are each neutral, and each the lowest that a few starting spins led to. The other methods start from r²SCAN's electronic states, and only rVV10 has long-range dispersion. Nothing relaxes, so it's more than a desorption energy.", "eV": {"r²SCAN": 7.06, "r²SCAN+rVV10": 7.49, "PBEsol": 7.94, "RPBE": 5.87}, "the_methods": "agree that it costs energy", "spread_eV": 2.07, "spread_%_of_r²SCAN's": 29.4, "moments_in_r²SCAN_μB": {"free Pt": 2, "the slab that is left": 20.34}, "note": "The slab that is left has 0.0 μB in PBEsol and 0.0 μB in RPBE."}, "trials_in_r²SCAN": [{"kick_eV": 7.375, "outcome": "Pt comes clear, but would fall back", "after_fs": 401, "steps_calculated": 77, "highest_rise_Å": 4.17, "kinetic_energy_along_the_normal_eV": 0.06, "binding_that_remains_eV": 0.15, "spare_eV": -0.1, "drift_of_the_total_energy_%_of_the_kick": 0.2}, {"kick_eV": 7.781, "outcome": "Pt leaves", "after_fs": 324, "steps_calculated": 65, "highest_rise_Å": 4.37, "kinetic_energy_along_the_normal_eV": 0.37, "binding_that_remains_eV": 0.13, "spare_eV": 0.3, "drift_of_the_total_energy_%_of_the_kick": -0.7}, {"kick_eV": 10.18, "outcome": "Pt leaves", "after_fs": 181, "steps_calculated": 48, "highest_rise_Å": 4.19, "kinetic_energy_along_the_normal_eV": 2.98, "binding_that_remains_eV": 0.17, "spare_eV": 2.8, "drift_of_the_total_energy_%_of_the_kick": 0.1}], "the_slowest_flight_that_left": {"about": "In r²SCAN, after the kick of 7.781 eV. The rise, the kinetic energy and the pull are along the normal, for the centre of mass of the kicked atoms with any ligands that hung on them, less any that have broken away. Their moment is that within the PAW spheres, which hold only part of it.", "columns": ["fs", "rise_Å", "kinetic_energy_eV", "the_cell's_potential_energy_eV", "pull_back_eV_per_Å", "moment_μB"], "rows": [[21.26, 0.58, 7.18, 0.6, 1.65, 0.2], [38.55, 1.03, 6.31, 1.44, 2.3, 0.19], [61.22, 1.56, 4.93, 2.72, 2.8, 0.38], [82.81, 2.01, 3.65, 3.93, 2.85, 0.56], [114.23, 2.54, 2.22, 5.3, 2.28, 0.72], [150.23, 3.0, 1.33, 6.25, 1.56, 0.86], [204.23, 3.53, 0.73, 6.83, 0.79, 1.37], [270.23, 4.03, 0.46, 6.96, 0.35, 1.52]], "hardest_pull_eV_per_Å": 2.96, "at_a_rise_of_Å": 1.74, "as_Pt_comes_clear": {"angle_from_the_normal_deg": 1, "kinetic_energy_of_its_sideways_motion_eV": 0.0, "kinetic_energy_of_the_slab_eV": 0.33, "largest_move_of_an_atom_of_the_slab_Å": 0.27}}, "least_energy_of_a_particle_that_could_give_the_kick": {"about": "By the kinematics of one elastic head-on collision, from the r²SCAN threshold. They hold only for one direct hit from behind the atom, as by an electron that has crossed a thin foil, and aren't thresholds for a plasma's ions.", "an_ion_eV": {"He": 94.9, "Ne": 22.0, "Ar": 13.2, "Kr": 8.89, "Xe": 7.77}, "an_electron_keV": 459.0}, "tests_of_the_method": {"The frozen removal energy in r²SCAN on a shifted 4×4 mesh": {"eV": 7.08, "difference_eV": 0.02, "difference_%": 0.3}}, "structure": {"about": "In Å, with atoms counted from 0.", "cell": [[9.615, 0.0, 0.0], [-4.807, 8.327, 0.0], [0.0, 0.0, 23.1]], "symbols": ["Pt", "Pt", "Pt", "Pt", "Pt", "Pt", "Pt", "Pt", "Pt", "Pt", "Pt", "Pt", "Pt", "Pt", "Pt", "Pt", "Pt", "Pt", "Pt", "Pt", "Pt", "Pt", "Pt", "Pt", "Pt", "Pt", "Pt", "Pt", "Pt", "Pt", "Pt", "Pt", "Pt", "Pt", "Pt", "Pt", "Pt", "Pt", "Pt", "Pt", "Pt", "Pt", "Pt", "Pt", "Pt", "Pt", "Pt", "Pt", "Pt", "Pt", "Pt", "Pt", "Pt", "Pt", "Pt", "Pt", "Pt", "Pt", "Pt", "Pt"], "positions": [[-1.602, 2.776, 2.0], [-1.602, 5.551, 2.0], [-4.006, 6.939, 2.0], [0.801, 1.388, 2.0], [0.801, 4.163, 2.0], [3.205, 0.0, 2.0], [3.205, 2.776, 2.0], [3.205, 5.551, 2.0], [0.801, 6.939, 2.0], [5.609, 1.388, 2.0], [5.609, 4.163, 2.0], [8.012, 0.0, 2.0], [-0.801, 1.388, 4.266], [-0.801, 4.163, 4.266], [-3.205, 5.551, 4.266], [1.602, 0.0, 4.266], [1.602, 2.776, 4.266], [-0.801, 6.939, 4.266], [4.006, 1.388, 4.266], [4.006, 4.163, 4.266], [1.602, 5.551, 4.266], [6.41, 0.0, 4.266], [6.41, 2.776, 4.266], [4.006, 6.939, 4.266], [-0.003, -0.007, 6.526], [-0.003, 2.768, 6.526], [-2.406, 4.156, 6.525], [-2.407, 6.933, 6.525], [2.401, 1.381, 6.526], [-0.003, 5.544, 6.525], [4.804, -0.007, 6.525], [4.805, 2.769, 6.525], [2.401, 4.157, 6.525], [2.4, 6.932, 6.525], [7.208, 1.38, 6.526], [4.805, 5.545, 6.526], [-4.015, 6.918, 8.79], [0.793, 1.367, 8.79], [-1.611, 2.755, 8.789], [-1.611, 5.531, 8.789], [3.196, -0.02, 8.79], [0.792, 4.143, 8.789], [0.792, 6.919, 8.789], [5.6, 1.368, 8.789], [3.196, 2.755, 8.789], [3.196, 5.531, 8.789], [8.004, -0.02, 8.79], [5.6, 4.143, 8.788], [-3.201, 5.545, 11.09], [1.606, -0.006, 11.09], [-0.798, 1.382, 11.09], [-0.798, 4.157, 11.089], [-0.798, 6.933, 11.09], [1.606, 2.77, 11.089], [1.606, 5.546, 11.089], [6.413, -0.006, 11.09], [4.01, 1.382, 11.089], [4.01, 4.158, 11.089], [4.01, 6.934, 11.09], [6.414, 2.77, 11.089]], "held_atoms": [0, 1, 2, 3, 4, 5, 6, 7, 8, 9, 10, 11, 12, 13, 14, 15, 16, 17, 18, 19, 20, 21, 22, 23], "kicked_atoms": [48], "direction_of_the_kick": [0, 0, 1], "moves_of_over_0.2_Å_by_the_end_of_the_trial_at_7.781_eV": {"Pt 36": [0.04, -0.04, 0.26], "Pt 39": [-0.05, 0.01, 0.26], "Pt 47": [0.03, 0.05, 0.26], "Pt 48": [0.0, -0.02, 4.37]}}, "notes_on_the_results": {"doubts": ["r²SCAN gives this metal's slab magnetic moments, which the real one probably lacks."]}, "run_times": ["r²SCAN relaxation in VASP (60 atoms): 1,438 s on 32 vCPUs (AMD EPYC).", "single point in VASP (r²SCAN), 7 runs (59 to 60 atoms): 767 to 2,357 s each on 32 vCPUs (AMD EPYC, Intel Xeon).", "single points of a free atom or molecule in VASP, in several spin states (r²SCAN) (1 atoms): 563 s on 16 vCPUs (AMD EPYC).", "a leg of a r²SCAN trajectory in VASP, 11 runs (60 atoms): 1,937 to 9,840 s each on 32 vCPUs (AMD EPYC, Intel Xeon).", "single points in VASP (r²SCAN, r²SCAN+rVV10, PBEsol, RPBE), 2 runs (59 to 60 atoms): 1,488 to 1,770 s each on 32 vCPUs (AMD EPYC).", "single points of a free atom or molecule in VASP, in several spin states (r²SCAN, r²SCAN+rVV10, PBEsol, RPBE) (1 atoms): 856 s on 16 vCPUs (AMD EPYC).", "r²SCAN single point in VASP, with Bader's charges by critic2 (60 atoms): 595 s on 32 vCPUs (AMD EPYC)."]}